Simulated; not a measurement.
{"formula": "ZnRuO4", "space_group": "P2/c", "property": "relaxed structure and formation energy", "method": {"name": "r²SCAN", "program": "dft", "known_error": "On oxides and halides in our tests, it missed measured formation enthalpies by 0.07 eV per atom and volumes by 1% on average. Its competing phases and elements may have used any of our builds. Put on one zero, their energies agreed within 0.13 meV per atom in nine of ten, but about one magnetic run in fifty ended in another state."}, "notes": ["A learned potential took the relaxation's first steps, and DFT finished it. No distortion of lower symmetry was looked for, except any that an order of spins or orbitals brings, so the crystal may be unstable against one.", "The hull is built from a list of measured and predicted phases of these elements, in the same method. Most of those were relaxed by a learned potential and then loosely by DFT, which in a few left the potential's cell as it was.", "In our tests the cohesive energies of 22 transition metals missed by 0.4 eV per atom on average, and a compound carries its elements' errors in proportion.", "A label such as O1 counts that element's sites, in the structure's order.", "The formation energy is relative to hcp Zn, hcp Ru and O₂ molecules.", "Our list of phases has no other structure of this formula, so none was compared.", "Its gap is called direct or indirect in the zone of the magnetic cell, which is twice as large as the crystal's primitive cell and folds its bands.", "The calculation leaves out spin–orbit coupling, which is strong on Ru, and can change or remove the moments, and with them the order and any gap.", "r²SCAN can choose the wrong magnetic order, or give one to a crystal that really has none."], "caution": "Some of these results are doubtful; see the notes after them.", "structure": {"cell": {"a": 4.575, "b": 5.546, "c": 5.027, "beta": 92.31}, "sites": [["Zn", "2e", 0, 0.1709, 0.25], ["Ru", "2f", 0.5, 0.6625, 0.25], ["O", "4g", 0.2374, 0.1314, 0.6033], ["O", "4g", 0.2838, 0.3869, 0.0706]], "relaxed_in": "r²SCAN", "before_relaxation": {"source": "a calculated one from the Open Quantum Materials Database", "space_group": "P2/c", "cell": {"a": 4.532, "b": 5.657, "c": 5.019, "beta": 92.17}, "sites": [["Zn", "2e", 0, 0.1677, 0.25], ["Ru", "2f", 0.5, 0.6631, 0.25], ["O", "4g", 0.236, 0.1236, 0.6021], ["O", "4g", 0.2791, 0.3941, 0.0639]]}}, "values": {"formation_energy_eV_per_atom": -1.125, "energy_above_hull_meV_per_atom": 45, "cohesive_energy_eV_per_atom": 4.31, "band_gap_eV": 0.08, "gap_is_direct": false, "least_direct_gap_eV": 0.17, "density_g_per_cm3": 6.01, "volume_Å3_per_atom": 10.62, "magnetic_order": "antiferromagnetic", "kind_of_order_is_decided_in_this_method": true, "net_moment_μB_per_formula_unit": 0.0, "dimensions_of_bonding": 3, "is_polar": false, "nearest_neighbours_Å": {"Ru–O": 1.79, "Zn–O": 2.01}, "neighbours": {"Zn": "6 O (2 at 2.01, 2 at 2.06 and 2 at 2.14 Å) [ZnO₆ octahedron, angles 77 to 107°]", "Ru": "6 O (2 at 1.79, 2 at 1.94 and 2 at 2.01 Å) [RuO₆ octahedron, uneven bonds, angles 77 to 101°]", "O1": "1 Ru at 1.79 Å and 2 Zn at 2.06 and 2.14 Å", "O2": "2 Ru at 1.94 and 2.01 Å and 1 Zn at 2.01 Å"}, "shortest_distances_of_other_pairs_Å": {"Ru–Ru": 3.09, "Zn–Zn": 3.15, "Zn–Ru": 3.46}, "lowest_mixture_of_other_formulas": [{"formula": "ZnRu2O6", "space_group": "P4_2/mnm", "share_of_atoms": 0.75, "formation_energy_eV_per_atom": -1.194, "structure_is_by_analogy": true}, {"formula": "ZnO", "space_group": "P6_3mc", "share_of_atoms": 0.167, "formation_energy_eV_per_atom": -1.636, "structure_is_from": "the Materials Project"}, {"formula": "O2", "space_group": "C2/m", "share_of_atoms": 0.083, "formation_energy_eV_per_atom": -0.028, "structure_is_from": "the Materials Project"}], "energy_above_that_mixture_meV_per_atom": 45}, "notes_on_the_results": {"notes": ["Through its 6 O, Zn shares edges with 2 Zn, and corners with 8 Ru. Through its 6 O, Ru shares edges with 2 Ru, and corners with 8 Zn.", "In its magnetic order, a distortion strains the crystal by up to 0.2% and shifts atoms by up to 0.01 Å, which is averaged out in the structure that is given.", "Without a U, the gap in r²SCAN of a compound with moments on an open d shell can be several times too narrow."]}, "run_times": {"relaxation_and_ground_state": ["The learned potential PET-MAD, first guess at the structure, which DFT may not use (12 atoms): 14 s on 4 vCPUs (AMD EPYC).", "r²SCAN single point, 2 runs (12 atoms): 11 s (72 k-points, spin-polarised) and 11 s (224 k-points, light settings) on 4 vCPUs (AMD EPYC).", "r²SCAN single point, 21 runs (spin-polarised): from 6 s (24 atoms, 112 k-points, light settings) to 22 s (24 atoms, 192 k-points) on 16 vCPUs (AMD EPYC), summing to 3.9 min.", "r²SCAN relaxation, 4 runs (spin-polarised): from 14 s (12 atoms, 300 k-points, 7 steps) to 61 s (24 atoms, 168 k-points, 8 steps) on 16 vCPUs (AMD EPYC), summing to 2.5 min.", "r²SCAN single point with band energies, 3 runs (24 atoms, 192 k-points, spin-polarised): from 22 s (bands at 30 k-points) to 53 s (bands at 249 k-points) on 16 vCPUs (AMD EPYC), summing to 98 s.", "Together these used 2.2 vCPU-hours."]}}